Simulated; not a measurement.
{"material": "amorphous Zr₅₃La₄₇ oxide", "nominal_atomic_percent": {"La": 17.0, "O": 63.83, "Zr": 19.17}, "how_its_cells_were_made": "The learned potential PET-MAD-S 1.6 cooled 6 melts of about 100 atoms (starting temperature 4100 to 4300 K) at 89 to 270 K/ps, with its pressure corrected to DFT's, to 45% of their starting temperature, and then to 300 K in a few ps. VASP, in r²SCAN+rVV10 without spin, then relaxed each glass's atoms and volume at 0 K. Springs kept the hot anions from pairing. So fast a quench leaves more disorder than a real glass has, and the composition may really crystallise or unmix.", "cell": "Number 3 of 6. One cell's values scatter about the glass's.", "atoms_in_the_cell": {"La": 16, "O": 62, "Zr": 19}, "structure": {"method": "A learned potential's quench, last relaxed in r²SCAN+rVV10 by our DFT code.", "cubic_cell_side_angstrom": 11.269, "positions_angstrom": {"La": [[10.94, 10.58, 1.96], [6.29, 9.31, 9.55], [4.75, 1.72, 9.87], [8.49, 6.61, 0.49], [5.58, 3.67, 7.1], [10.19, 3.49, 2.25], [2.54, 4.61, 4.81], [4.19, 10.74, 1.62], [10.58, 2.28, 10.05], [7.4, 5.27, 3.95], [4.02, 11.05, 6.77], [4.07, 6.25, 9.31], [8.9, 1.06, 4.54], [2.59, 8.59, 4.23], [10.77, 6.98, 3.98], [6.85, 9.13, 3.79]], "O": [[9.32, 5.7, 2.59], [3.79, 2.18, 7.71], [6.24, 0.26, 3.01], [7.9, 4.69, 6.42], [5.74, 5.95, 7.54], [4.62, 3.64, 5.05], [3.18, 0.8, 11.24], [8.7, 1.81, 2.23], [5.73, 0.14, 8.37], [4.43, 8.53, 2.51], [9.07, 3.8, 11.22], [10.36, 10.66, 6.07], [1.58, 7.18, 9.1], [11.14, 0.01, 8.92], [0.86, 8.01, 6.22], [6.02, 10.89, 0.12], [3.7, 0.9, 4.73], [6.34, 2.39, 0.35], [3.42, 6.81, 5.52], [2.06, 0.19, 2.53], [0.75, 3.67, 0.76], [7.25, 2.47, 8.83], [3.29, 3.69, 0.5], [0.24, 5.25, 5.7], [7.36, 8.15, 7.49], [4.18, 1.98, 2.26], [7.78, 5.68, 9.61], [1.53, 5.92, 3.16], [1.67, 1.97, 9.51], [0.44, 6.52, 0.66], [0.54, 0.98, 0.43], [8.48, 8.57, 10.54], [1.82, 10.56, 5.56], [4.55, 8.36, 8.15], [8.95, 8.14, 4.95], [3.07, 6.68, 0.27], [4.16, 5.37, 2.36], [4.76, 9.31, 5.32], [9.11, 2.01, 6.8], [6.43, 7.03, 4.97], [1.45, 2.45, 5.93], [8.56, 10.3, 2.4], [6.38, 3.37, 3.11], [1.72, 2.9, 3.16], [6.39, 1.66, 5.89], [0.13, 9.51, 10.93], [0.58, 8.74, 3.03], [8.31, 10.55, 8.39], [9.08, 0.25, 11.04], [10.38, 8.81, 8.08], [2.68, 9.53, 11.17], [10.99, 0.93, 3.67], [5.53, 7.49, 10.81], [7.63, 10.64, 5.79], [5.21, 4.09, 9.55], [11.12, 3.54, 8.1], [2.29, 10.52, 8.34], [6.95, 7.29, 2.2], [9.91, 5.97, 7.59], [6.42, 5.11, 0.73], [2.35, 4.96, 7.6], [9.48, 3.54, 4.52]], "Zr": [[7.61, 0.45, 1.24], [1.98, 5.27, 1.33], [1.63, 1.09, 4.36], [0.6, 10.0, 7.17], [0.63, 6.4, 7.4], [7.5, 0.9, 7.5], [7.21, 3.84, 10.42], [5.06, 7.56, 6.33], [5.31, 1.87, 4.1], [9.7, 9.98, 9.8], [5.09, 6.97, 1.42], [8.9, 9.29, 6.58], [9.87, 3.94, 6.46], [1.45, 7.91, 10.93], [1.63, 11.1, 10.19], [1.87, 2.98, 7.81], [5.12, 3.68, 1.54], [2.13, 2.11, 1.28], [7.86, 6.26, 7.75]]}}, "density": {"method": "The volume that VASP's r²SCAN+rVV10 gave after the learned potential's quench.", "known_error": "It was 4% from the measured density (root mean square) in 45 oxide glasses and dense films.", "g_per_cm3": 5.74}, "thermal_conductivity": {"method": "Calculated by the harmonic theory of Allen and Feldman, in r²SCAN+rVV10 without spin, by our plane-wave PAW DFT code. That relaxed the cell's atoms again at its volume, to 0.003 eV/Å, and found its force constants by perturbation theory, at 500 eV and Γ. They were interpolated to 4×4×4 wavevectors, with the long-ranged forces of the Born charges. A mode's diffusivity sums its couplings to the others by the heat flux, and we gave that sum's delta function a Gaussian's standard deviation of 1 meV, which is four spacings of the lower half of the modes. The modes have Bose–Einstein statistics, and the structure is frozen at every temperature. Anharmonicity, the long free paths of sound waves, any electrons' heat and a film's interfaces are left out.", "known_error": "It usually reads low, and it failed its check on films. For about 55 bulk oxide glasses at room temperature, it gave a median 0.8 of the measured value, and 0.65 to 1.1 for eight in ten. About a quarter of those were measured as diffusivities, which we multiplied by our own heat capacities. For 19 oxide and nitride films the median was 0.8 too, but that range was 0.5 to 1.6, and it predicted the changes between one laboratory's films no better than assuming none. In–Zn and In–Ga–Zn oxides read 0.45 to 0.75, and no oxide of Hf or Zr could be checked. Other temperatures are nearly unchecked, and the cold values can be much lower still, as Si₃N₄'s was at 100 K.", "cautions": ["Some of these results are doubtful; see the notes after them."], "at_300_k_w_per_m_k": 0.807, "along_x_y_and_z_at_300_k_w_per_m_k": [0.787, 0.829, 0.803], "by_temperature_w_per_m_k": {"100 K": 0.423, "150 K": 0.578, "200 K": 0.684, "250 K": 0.757, "300 K": 0.807, "400 K": 0.866, "500 K": 0.898, "600 K": 0.916}, "notes_on_the_results": {"cautions": ["In this cell, some interpolated modes away from Γ are imaginary, and are left out."]}}, "dielectric_response": {"method": "Perturbation theory in r²SCAN+rVV10 by our DFT code, on a shifted 2×2×2 mesh, with the ions' part from the harmonic modes at Γ. One soft mode can dominate that part in a cell.", "known_error": "These weren't themselves checked against measurements. In 356 oxide cells both constants were a median 2% above those of a method in VASP, whose static constant erred by about 25% against measured oxides. That one was 1.6 to 1.8 times too high for five of nine films with much La or Zr, and only 0.4 to 0.6 of the four highest measured constants, those of Nb₂O₅, SrTa₂O₆, LaLuO₃ and a bismuth borate.", "electronic_dielectric_constant": 4.35, "static_dielectric_constant": 25.2, "mean_born_charges_e": {"La": 4.23, "O": -2.61, "Zr": 4.97}}, "notes_on_the_results": {"remarks": ["1 of the 6 melts showed Bragg peaks at first, and ended amorphous only when cooled again, faster."]}, "run_times": ["r²SCAN+rVV10 relaxation, perturbation theory with a field and Allen–Feldman sums in our DFT code (97 atoms): 650 s on 16 vCPUs (AMD EPYC)."]}